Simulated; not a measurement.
{"formula": "C3H11IN2", "space_group": "P2_1/c", "property": "relaxed structure and formation energy", "method": {"name": "r²SCAN+rVV10", "program": "dft", "known_error": "On molecular and organic crystals with hydrogen in our tests, none with a Hubbard U, it put 14 formation energies 0.1 eV per atom below their measured enthalpies, and made volumes 5% too small, on average. Its competing phases and elements may have used any of our builds. Put on one zero, their energies agreed within 0.13 meV per atom in nine of ten, but about one magnetic run in fifty ended in another state."}, "notes": ["The values with spin–orbit coupling rest on a further run, with no atom moved. All the others leave it out.", "The hull is built from a list of measured and predicted phases of these elements, in the same method. Most of those were relaxed by a learned potential and then loosely by DFT, which in a few left the potential's cell as it was.", "The formation energy leaves out zero-point energy, which matters with so much hydrogen, and in our tests those of compounds rich in N–H bonds lay 0.06 to 0.19 eV per atom below their measured enthalpies.", "The cohesive energy is relative to free atoms, and not to free molecules.", "An organic compound can lie far above the hull and still keep, since its bonds change only over high barriers.", "The groups are judged by their atoms' distances, and leave out bonds to metals.", "A label such as C1 counts that element's sites, in the structure's order.", "The formation energy is relative to graphite, H₂ molecules, N₂ molecules and solid I₂.", "Our list of phases has no other structure of this formula, so none was compared.", "In a crystal of molecules, the gap in r²SCAN+rVV10 was typically 35 to 45% narrower than by G₀W₀ in our tests.", "With spin–orbit coupling a gap in r²SCAN+rVV10 is usually too narrow, so it needn't be nearer the real one than the gap without."], "values": {"formation_energy_eV_per_atom": -0.28, "energy_above_hull_meV_per_atom": 58, "cohesive_energy_eV_per_atom": 3.8, "band_gap_eV": 4.91, "gap_is_direct": false, "least_direct_gap_eV": 4.92, "density_g_per_cm3": 2.0, "volume_Å3_per_atom": 9.87, "magnetic_order": "none", "formation_energy_with_spin_orbit_eV_per_atom": -0.278, "band_gap_with_spin_orbit_eV": 4.69, "least_direct_gap_with_spin_orbit_eV": 4.71, "covalent_groups_of_non_metals_per_formula_unit": {"C3H11N2": 1}, "dimensions_of_bonding": 0, "is_polar": false, "nearest_neighbours_Å": {"H–N": 1.02, "C–H": 1.09, "H–I": 2.55}, "neighbours": {"C1": "2 H at 1.10 Å (108° apart) and 2 C at 1.51 and 1.52 Å (C–C–C 111°)", "C2 and C3": "2 H at 1.09 to 1.10 Å (107 to 109° apart), 1 N at 1.47 to 1.48 Å and 1 C at 1.51 to 1.52 Å (N–C–C 110°)", "H1, H7, H8, H9, H10 and H11": "1 C at 1.09 to 1.10 Å", "H2": "1 N at 1.08 Å, facing 1 N at 1.71 Å (N–H···N 172°)", "H3 and H4": "1 N at 1.02 to 1.03 Å, facing 1 I at 2.55 to 2.67 Å (N–H···I 166 to 168°)", "H5": "1 N at 1.02 Å, facing 1 I at 3.07 Å (N–H···I 123°)", "H6": "1 N at 1.03 Å, facing 1 I at 2.80 Å (N–H···I 142°)", "N1": "3 H (2 at 1.03 and 1 at 1.08 Å) and 1 C at 1.48 Å", "N2": "2 H at 1.02 Å (105° apart) and 1 C at 1.47 Å", "I": "1 H at 2.55 Å"}, "lowest_mixture_of_other_formulas": [{"formula": "NH4I", "space_group": "P4/nmm", "share_of_atoms": 0.353, "formation_energy_eV_per_atom": -0.499, "structure_is_from": "the Materials Project"}, {"formula": "CH4", "space_group": "I-43m", "share_of_atoms": 0.294, "formation_energy_eV_per_atom": -0.258, "structure_is_from": "the Materials Project"}, {"formula": "NH3", "space_group": "P2_13", "share_of_atoms": 0.235, "formation_energy_eV_per_atom": -0.365, "structure_is_from": "the Materials Project"}, {"formula": "C", "share_of_atoms": 0.118}], "energy_above_that_mixture_meV_per_atom": 58}, "measured": ["Measured at 100 K: a = 5.015 Å, b = 10.147 Å, c = 14.500 Å and β = 103.60° (Arderne and Batchelor, Zeitschrift für Kristallographie - New Crystal Structures, 2017; COD 8106575). The relaxed volume is 6.4% smaller. In the measured cell, the relaxed fractional coordinates put every atom but H within 0.07 Å of its measured place, and every H within 0.23 Å. A measured place of H is often rough, above all where it was found with X-rays, which hardly see H and put it too near the atom that it is bonded to.", "Measured: volume 10.55 Å³/atom (100 K, diffraction)."], "structure": {"cell": {"a": 4.805, "b": 10.116, "c": 14.264, "beta": 104.49}, "sites": [["C", "4e", 0.0075, 0.1768, 0.1527], ["C", "4e", 0.1681, 0.2012, 0.6339], ["C", "4e", 0.1679, 0.0518, 0.1393], ["H", "4e", 0.02, 0.6796, 0.2733], ["H", "4e", 0.0268, 0.5704, 0.7861], ["H", "4e", 0.1064, -0.003, 0.6265], ["H", "4e", 0.1176, 0.6485, 0.6489], ["H", "4e", 0.1846, 0.0695, 0.8747], ["H", "4e", 0.1952, 0.5824, 0.9087], ["H", "4e", 0.1894, 0.0467, 0.0644], ["H", "4e", 0.2064, 0.6758, 0.3977], ["H", "4e", 0.2076, 0.2033, 0.5618], ["H", "4e", 0.3737, 0.1926, 0.688], ["H", "4e", 0.3853, 0.0551, 0.1871], ["N", "4e", 0, 0.5803, 0.8586], ["N", "4e", 0.0222, 0.5645, 0.6659], ["I", "4e", 0.4599, 0.6747, 0.0943]], "relaxed_in": "r²SCAN+rVV10", "before_relaxation": {"source": "a measured one from the Crystallography Open Database", "space_group": "P2_1/c", "cell": {"a": 5.015, "b": 10.147, "c": 14.5, "beta": 103.6}, "sites": [["C", "4e", 0.0051, 0.1798, 0.1527], ["C", "4e", 0.1576, 0.1978, 0.632], ["C", "4e", 0.1616, 0.0551, 0.1395], ["H", "4e", 0.0168, 0.6837, 0.2826], ["H", "4e", 0.0261, 0.568, 0.8011], ["H", "4e", 0.099, 0.011, 0.626], ["H", "4e", 0.11, 0.63, 0.654], ["H", "4e", 0.1448, 0.063, 0.8648], ["H", "4e", 0.1649, 0.58, 0.9019], ["H", "4e", 0.169, 0.0469, 0.0735], ["H", "4e", 0.176, 0.6775, 0.3896], ["H", "4e", 0.1893, 0.2042, 0.5687], ["H", "4e", 0.3346, 0.1928, 0.6768], ["H", "4e", 0.3482, 0.0608, 0.1776], ["N", "4e", 0.0022, 0.5762, 0.8608], ["N", "4e", 0.0256, 0.5615, 0.6681], ["I", "4e", 0.4578, 0.6759, 0.0939]]}}, "notes_on_the_results": {"notes": ["DFT reaches this structure both by itself and after a learned potential has taken the relaxation's first steps. No distortion of lower symmetry was looked for, except any that an order of spins or orbitals brings, so the crystal may be unstable against one.", "Its volume ends 6% smaller than in the measured structure from which it began. The calculation leaves out thermal and zero-point expansion.", "The strongest bonds, judged by their lengths, form separate C₃H₁₁N₂ groups and single I atoms, and the shortest contact between those is H–N at 1.71 Å. That joins two of one kind of part, and not parts of different kinds. Between atoms other than H it is N–N at 2.78 Å.", "The relaxed crystal is itself among the listed phases, and the Materials Project or the COD lists a sample in its space group.", "No moments survive from a start with parallel spins.", "The band gap is indirect, from a point near k = (0.02, 0.06, −0.44) to the zone-boundary point k = (0, 0.5, 0.5). At their nearest, the two edges' k-points lie 0.28 Å⁻¹ apart. The least direct gap lies at the zone-boundary point k = (0, 0.5, 0). Here k is in the reciprocal axes of the conventional cell."]}, "run_times": {"relaxation_and_ground_state": ["The learned potential PET-MAD, first guess at the structure, which DFT may not use (68 atoms): 25 s on 4 vCPUs (Intel Xeon).", "r²SCAN+rVV10 single point, 3 runs (68 atoms): from 5 s (8 k-points) to 41 s (16 k-points, spin-polarised) on 16 vCPUs, summing to 59 s.", "r²SCAN+rVV10 relaxation, 5 runs (68 atoms): from 9 s (16 k-points, 2 steps) to 31 s (8 k-points, 8 steps) on 16 vCPUs, summing to 1.8 min.", "r²SCAN+rVV10 single point with band energies, 6 runs (68 atoms, 16 k-points): from 8 s (bands at 6 k-points) to 21 s (bands at 10 k-points) on 16 vCPUs, summing to 87 s.", "r²SCAN+rVV10+SOC single point with band energies, 2 runs (68 atoms, 8 k-points): 18 s (bands at 13 k-points) and 26 s (with a search for the band edges over many further k-points) on 16 vCPUs (AMD EPYC).", "Together these used 81 vCPU-minutes."]}}